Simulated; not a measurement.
{"formula": "(H5O2)(BF4)", "space_group": "P2_1/c", "property": "electric field gradients and quadrupole couplings", "method": {"name": "r²SCAN+rVV10", "program": "dft", "known_error": "In our tests on 74 crystals, 83 quadrupole couplings of various elements lay typically 10% from the measured ones, and within 25% four times in five, though small ones can be far off."}, "notes": ["The gradients are for atoms at rest. Vzz is the tensor's principal value of largest size. A coupling is the size of eQVzz/h, for the isotope's tabulated quadrupole moment Q (Stone, IAEA, INDC(NDS)-0833, 2021). A site's number counts its element's sites in the structure's order.", "Our tests had no ²H. Where water or a CH₃, NH₃ or NH₄ group turns, a measured coupling is an average, and can be far smaller.", "The remaining notes are on the crystal's structure and ground state.", "In a crystal of molecules, the gap in r²SCAN+rVV10 was typically 35 to 45% narrower than by G₀W₀ in our tests."], "structure": {"cell": {"a": 6.48, "b": 9.4, "c": 6.905, "beta": 95.41}, "sites": [["H", "4e", 0.0918, 0.2492, 0.4534], ["H", "4e", 0.1905, 0.0825, 0.0778], ["H", "4e", 0.2094, 0.5394, 0.7663], ["H", "4e", 0.2837, 0.5893, 0.5664], ["H", "4e", 0.3347, 0.241, -0.0075], ["B", "4e", 0.2999, 0.6127, 0.151], ["O", "4e", 0.1776, 0.5343, 0.6241], ["O", "4e", 0.2047, 0.2138, 0.0425], ["F", "4e", 0.1114, 0.6674, 0.2028], ["F", "4e", 0.2616, 0.5157, 0.9972], ["F", "4e", 0.4055, 0.5457, 0.3094], ["F", "4e", 0.4193, 0.7271, 0.0882]], "relaxed_in": "r²SCAN+rVV10", "starting_structure": "a measured one from the Crystallography Open Database"}, "values": {"sites": {"H1": {"Vzz_1e21_V_per_m2": 3.66, "asymmetry": 0.13, "isotope": "2H", "quadrupole_coupling_size_MHz": 0.253, "highest_NQR_line_MHz": 0.198}, "H2": {"Vzz_1e21_V_per_m2": 0.43, "asymmetry": 0.27, "isotope": "2H", "quadrupole_coupling_size_MHz": 0.03, "highest_NQR_line_MHz": 0.024}, "H3": {"Vzz_1e21_V_per_m2": 3.2, "asymmetry": 0.12, "isotope": "2H", "quadrupole_coupling_size_MHz": 0.221, "highest_NQR_line_MHz": 0.173}, "H4": {"Vzz_1e21_V_per_m2": 3.69, "asymmetry": 0.09, "isotope": "2H", "quadrupole_coupling_size_MHz": 0.255, "highest_NQR_line_MHz": 0.196}, "H5": {"Vzz_1e21_V_per_m2": 3.68, "asymmetry": 0.13, "isotope": "2H", "quadrupole_coupling_size_MHz": 0.254, "highest_NQR_line_MHz": 0.199}, "B": {"Vzz_1e21_V_per_m2": -0.23, "asymmetry": 0.72, "Vzz_axis": "towards a neighbouring F", "isotope": "11B", "quadrupole_coupling_size_MHz": 0.222, "highest_NQR_line_MHz": 0.12}, "O1": {"Vzz_1e21_V_per_m2": -12.9, "asymmetry": 0.55, "isotope": "17O", "quadrupole_coupling_size_MHz": 7.96, "highest_NQR_line_MHz": 2.27}, "O2": {"Vzz_1e21_V_per_m2": -14.1, "asymmetry": 0.62, "isotope": "17O", "quadrupole_coupling_size_MHz": 8.72, "highest_NQR_line_MHz": 2.46}, "F1": {"Vzz_1e21_V_per_m2": 14.3, "asymmetry": 0.12}, "F2": {"Vzz_1e21_V_per_m2": 14.8, "asymmetry": 0.16}, "F3": {"Vzz_1e21_V_per_m2": 14.4, "asymmetry": 0.05}, "F4": {"Vzz_1e21_V_per_m2": 14.5, "asymmetry": 0.16}}}, "ground_state": {"method": "r²SCAN+rVV10", "program": "dft", "energy_above_hull_meV_per_atom": 0, "magnetic_order": "none"}, "notes_on_the_results": {"notes": ["By Löwdin's projections, B's p orbital along the axis of Vzz holds 0.51 electrons, and the two across it 0.51 each on average. These counts move charge from anions to cations, so they compare only between sites with like neighbours, and to about 0.03 electron. In our tests an imbalance of under 0.2 electron followed the gradient poorly.", "The remaining notes are on the crystal's structure and ground state.", "Its volume ends 7% smaller than in the measured structure from which it began. The calculation leaves out thermal and zero-point expansion."]}, "run_times": {"this_property": ["r²SCAN+rVV10 single point with electric field gradients (48 atoms, 96 k-points): 12 s on 16 vCPUs (AMD EPYC).", "r²SCAN+rVV10 single point (48 atoms, 96 k-points): 28 s on 16 vCPUs (Intel Xeon).", "Together these used 11 vCPU-minutes."]}}